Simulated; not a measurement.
{"formula": "Ca4Ru6O19", "space_group": "I23", "property": "shifts of the vibrations at Γ with pressure", "method": {"name": "harmonic modes at Γ, from force constants by displacements in r²SCAN, in cells with 2% less and more volume, with the shape and atoms relaxed, in the same magnetic order", "program": "The DFT code, with our own scripts for the modes and their slopes", "known_error": "We haven't tested a magnet's slopes against measurement, but in 14 insulators without moments, half of 62 measured slopes, all under 10 cm⁻¹ per GPa, were met within 0.4."}, "notes": ["A Grüneisen parameter is −d ln ν/d ln V, and a slope is that times the frequency over the bulk modulus, both at zero pressure and 0 K.", "In our tests, two codes' Grüneisen parameters differed by up to 0.15 for lines above 170 cm⁻¹, and mostly by up to 0.4 for those from 90 to 150, and none under 90 was compared. For a line near 90 cm⁻¹ that pressure softens fast, they were −5.9 and −4.4.", "Polar modes are taken at their transverse frequencies.", "The magnetic order lowers the symmetry, and so splits some lines. Their means are given.", "The remaining notes are on the crystal's structure and ground state.", "r²SCAN can choose the wrong magnetic order, or give one to a crystal that really has none."], "caution": "The crystal's structure or ground state is in some doubt; see the notes after the results.", "structure": {"cell": {"a": 9.072}, "sites": [["Ca", "8c", 0.1437, 0.1437, 0.1437], ["Ru", "12e", 0.165, 0.5, 0], ["O", "2a", 0, 0, 0], ["O", "12d", 0.3622, 0, 0], ["O", "24f", 0.0095, 0.2846, 0.3288]], "relaxed_in": "r²SCAN", "starting_structure": "a calculated one from the Alexandria database"}, "values": {"highest_mode_slope_cm-1_per_GPa": 5.0, "highest_mode_gruneisen_parameter": 0.73, "least_gruneisen_parameter_of_modes_from_50_cm-1": -4.4, "modes": [{"frequency_cm-1": 90, "symmetry": "T", "allowed_in": "Raman and infrared", "gruneisen_parameter": -1.1, "slope_cm-1_per_GPa": -1.0, "kinetic_energy_and_motion": "Ca 36%, Ru 33%, O 31%"}, {"frequency_cm-1": 114, "symmetry": "T", "allowed_in": "Raman and infrared", "gruneisen_parameter": 0.5, "slope_cm-1_per_GPa": 0.6, "kinetic_energy_and_motion": "Ru 59%, O 26%, Ca 15%"}, {"frequency_cm-1": 123, "symmetry": "T", "allowed_in": "Raman and infrared", "gruneisen_parameter": 2.4, "slope_cm-1_per_GPa": 2.8, "kinetic_energy_and_motion": "Ca 72%, Ru 19%"}, {"frequency_cm-1": 128, "symmetry": "A", "allowed_in": "Raman", "gruneisen_parameter": -4.4, "slope_cm-1_per_GPa": -5.4, "kinetic_energy_and_motion": "O 98%"}, {"frequency_cm-1": 153, "symmetry": "T", "allowed_in": "Raman and infrared", "gruneisen_parameter": 0.2, "slope_cm-1_per_GPa": 0.3, "kinetic_energy_and_motion": "Ca 42%, Ru 34%, O 23%"}, {"frequency_cm-1": 159, "symmetry": "E", "allowed_in": "Raman", "gruneisen_parameter": 2.8, "slope_cm-1_per_GPa": 4.2, "kinetic_energy_and_motion": "Ca 98%"}, {"frequency_cm-1": 161, "symmetry": "T", "allowed_in": "Raman and infrared", "gruneisen_parameter": 1.6, "slope_cm-1_per_GPa": 2.5, "kinetic_energy_and_motion": "Ca 43%, Ru 40%, O 18%"}, {"frequency_cm-1": 200, "symmetry": "T", "allowed_in": "Raman and infrared", "gruneisen_parameter": 0.09, "slope_cm-1_per_GPa": 0.2, "kinetic_energy_and_motion": "Ru 59%, O 36%"}, {"frequency_cm-1": 205, "symmetry": "T", "allowed_in": "Raman and infrared", "gruneisen_parameter": 1.26, "slope_cm-1_per_GPa": 2.5, "kinetic_energy_and_motion": "Ru 34%, Ca 33%, O 33%"}, {"frequency_cm-1": 214, "symmetry": "T", "allowed_in": "Raman and infrared", "gruneisen_parameter": 0.76, "slope_cm-1_per_GPa": 1.6, "kinetic_energy_and_motion": "O 59%, Ru 24%, Ca 17%"}, {"frequency_cm-1": 239, "symmetry": "A", "allowed_in": "Raman", "gruneisen_parameter": 0.51, "slope_cm-1_per_GPa": 1.2, "kinetic_energy_and_motion": "Ru 70%, O 27%"}, {"frequency_cm-1": 271, "symmetry": "A", "allowed_in": "Raman", "gruneisen_parameter": 1.22, "slope_cm-1_per_GPa": 3.1, "kinetic_energy_and_motion": "Ca 93%"}, {"frequency_cm-1": 291, "symmetry": "T", "allowed_in": "Raman and infrared", "gruneisen_parameter": 0.79, "slope_cm-1_per_GPa": 2.2, "kinetic_energy_and_motion": "O 84%"}, {"frequency_cm-1": 307, "symmetry": "T", "allowed_in": "Raman and infrared", "gruneisen_parameter": 0.05, "slope_cm-1_per_GPa": 0.1, "kinetic_energy_and_motion": "O 95%"}, {"frequency_cm-1": 309, "symmetry": "E", "allowed_in": "Raman", "gruneisen_parameter": 0.48, "slope_cm-1_per_GPa": 1.4, "kinetic_energy_and_motion": "Ru 74%, O 26%"}, {"frequency_cm-1": 329, "symmetry": "E", "allowed_in": "Raman", "gruneisen_parameter": 0.56, "slope_cm-1_per_GPa": 1.8, "kinetic_energy_and_motion": "O 93%"}, {"frequency_cm-1": 338, "symmetry": "T", "allowed_in": "Raman and infrared", "gruneisen_parameter": 1.25, "slope_cm-1_per_GPa": 4.0, "kinetic_energy_and_motion": "O 81%, Ru 18%"}, {"frequency_cm-1": 367, "symmetry": "T", "allowed_in": "Raman and infrared", "gruneisen_parameter": 0.23, "slope_cm-1_per_GPa": 0.8, "kinetic_energy_and_motion": "O 85%"}, {"frequency_cm-1": 374, "symmetry": "T", "allowed_in": "Raman and infrared", "gruneisen_parameter": 1.5, "slope_cm-1_per_GPa": 5.3, "kinetic_energy_and_motion": "O 86%"}, {"frequency_cm-1": 420, "symmetry": "T", "allowed_in": "Raman and infrared", "gruneisen_parameter": 1.41, "slope_cm-1_per_GPa": 5.6, "kinetic_energy_and_motion": "O 96%"}, {"frequency_cm-1": 452, "symmetry": "E", "allowed_in": "Raman", "gruneisen_parameter": 1.16, "slope_cm-1_per_GPa": 5.0, "kinetic_energy_and_motion": "O 95%"}, {"frequency_cm-1": 453, "symmetry": "T", "allowed_in": "Raman and infrared", "gruneisen_parameter": 1.43, "slope_cm-1_per_GPa": 6.2, "kinetic_energy_and_motion": "O 90%; stretches Ru–O"}, {"frequency_cm-1": 462, "symmetry": "A", "allowed_in": "Raman", "gruneisen_parameter": 1.12, "slope_cm-1_per_GPa": 4.9, "kinetic_energy_and_motion": "O 78%, Ru 22%; stretches Ru–O"}, {"frequency_cm-1": 479, "symmetry": "T", "allowed_in": "Raman and infrared", "gruneisen_parameter": 1.07, "slope_cm-1_per_GPa": 4.9, "kinetic_energy_and_motion": "O 71%, Ru 28%; stretches Ru–O"}, {"frequency_cm-1": 498, "symmetry": "T", "allowed_in": "Raman and infrared", "gruneisen_parameter": 0.71, "slope_cm-1_per_GPa": 3.4, "kinetic_energy_and_motion": "O 80%, Ru 20%; stretches Ru–O"}, {"frequency_cm-1": 540, "symmetry": "E", "allowed_in": "Raman", "gruneisen_parameter": 0.53, "slope_cm-1_per_GPa": 2.7, "kinetic_energy_and_motion": "O 89%; stretches Ru–O"}, {"frequency_cm-1": 545, "symmetry": "T", "allowed_in": "Raman and infrared", "gruneisen_parameter": 0.72, "slope_cm-1_per_GPa": 3.8, "kinetic_energy_and_motion": "O 83%, Ru 16%; stretches Ru–O"}, {"frequency_cm-1": 565, "symmetry": "T", "allowed_in": "Raman and infrared", "gruneisen_parameter": 0.97, "slope_cm-1_per_GPa": 5.2, "kinetic_energy_and_motion": "O 99%; stretches Ru–O"}, {"frequency_cm-1": 577, "symmetry": "A", "allowed_in": "Raman", "gruneisen_parameter": 0.42, "slope_cm-1_per_GPa": 2.3, "kinetic_energy_and_motion": "O 99%; stretches Ru–O"}, {"frequency_cm-1": 598, "symmetry": "T", "allowed_in": "Raman and infrared", "gruneisen_parameter": 1.0, "slope_cm-1_per_GPa": 5.7, "kinetic_energy_and_motion": "O 96%; stretches Ru–O"}, {"frequency_cm-1": 600, "symmetry": "A", "allowed_in": "Raman", "gruneisen_parameter": 0.8, "slope_cm-1_per_GPa": 4.6, "kinetic_energy_and_motion": "O 93%; stretches Ru–O"}, {"frequency_cm-1": 631, "symmetry": "T", "allowed_in": "Raman and infrared", "gruneisen_parameter": 0.79, "slope_cm-1_per_GPa": 4.8, "kinetic_energy_and_motion": "O 94%; stretches Ru–O"}, {"frequency_cm-1": 708, "symmetry": "T", "allowed_in": "Raman and infrared", "gruneisen_parameter": 0.69, "slope_cm-1_per_GPa": 4.7, "kinetic_energy_and_motion": "O 96%; stretches Ru–O"}, {"frequency_cm-1": 720, "symmetry": "E", "allowed_in": "Raman", "gruneisen_parameter": 0.73, "slope_cm-1_per_GPa": 5.0, "kinetic_energy_and_motion": "O 96%; stretches Ru–O"}], "bulk_modulus_GPa": 105}, "ground_state": {"method": "r²SCAN", "program": "dft", "energy_above_hull_meV_per_atom": 60, "magnetic_order": "antiferromagnetic"}, "notes_on_the_results": {"notes": ["A separate calculation of its harmonic spectrum, by frozen waves, found no imaginary mode at its own wavevectors.", "The remaining notes are on the crystal's structure and ground state.", "In its magnetic order, a distortion shifts atoms by up to 0.02 Å, which is averaged out in the structure that is given.", "Without a U, the gap in r²SCAN of a compound with moments on an open d shell can be several times too narrow.", "The ground state leaves out spin–orbit coupling, which is strong on Ru, and can change or remove the moments, and with them the order and any gap."]}, "run_times": {"this_property": ["r²SCAN relaxation in a fixed cell, 5 runs (58 atoms, 54 k-points, spin-polarised): from 61 s (2 steps) to 2.3 min (6 steps) on 16 vCPUs (AMD EPYC), summing to 9.3 min.", "r²SCAN finite-difference Γ-point phonons with their ground state, 3 runs (58 atoms, 54 k-points, spin-polarised): 76 min to 2.9 h each on 16 vCPUs (AMD EPYC), summing to 6.6 h.", "Together these used 108 vCPU-hours."]}}